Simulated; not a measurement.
{"material": "amorphous Si₀.₆Ti₀.₄O₂ on Si", "family": "amorphous insulators on silicon, germanium and other cubic channels", "design": {"channel": "Si", "host": "Si", "guest": "Ti", "share": 0.4, "nitrogen": 0}, "what": "one periodic stack of amorphous Si₀.₆Ti₀.₄O₂ and Si(001), with two interfaces", "formula": "Ti16O96Si112", "method": "A stack is periodic, with two abrupt interfaces on Si(001), and has no native oxide, interlayer, hydrogen or fixed charge. The insulator has just enough extra anions to take the electrons of the faces' cut bonds. The insulator was melted and quenched between the faces by the learned potential PET-MAD, with every mass set to 25 u, under restraints that keep the channel whole, its back bonds free of anions, the anions apart and the film unpolarised. Then r²SCAN relaxed it for up to about eight steps at one k-point, with the channel's inner planes held, and lined up the two sides by the potentials at their atoms. The insulator's edges are medians over 6 cells of the glass alone, which PET-MAD quenched and r²SCAN relaxed. They are from PBE0 with 1/ε∞ of exact exchange, in one snapshot of PET-MAD's zero-point and 300 K vibrations. The channel's edges are HSE06's at r²SCAN's lattice, with the valence edge raised as spin–orbit coupling raises r²SCAN's. The code is our DFT code, but for the channel's lattice and spin–orbit shift and the glass's ε∞, which are VASP's.", "check_against_measurements": {"summary": "This method failed its check, against internal photoemission from one group on 12 channels and photoemission from seven groups on silicon. Between channels, a change in the insulator's conduction edge over the channel's valence edge was 0.68 eV off (root mean square), where 0.5 was allowed and predicting no change gives 0.70. A change of insulator was 0.69 eV off for electrons, against 0.64, and 0.87 for holes, against 0.92. Without silica, both were about twice as far off as predicting no change. Against internal photoemission, the conduction edges of insulators other than silica lay 0.5 eV too low on silicon, on average, and 0.5 eV too high on germanium. Barriers for holes were 0.7 eV too high on average, and Al₂O₃'s and HfO₂'s on silicon 0.9 to 2.3 eV too high. Nine of the alloy channels weren't compared, SiGe among them. The channel's gap, which the barrier for electrons subtracts, is unchecked, as are the density, the permittivity and the bonds.", "properties": {}}, "caveats": ["The potential feels no long-range field, and it sets where the ions near the interface end up, and so the interface's dipole. Melting eight pairs again in r²SCAN moved their mean barriers by up to 0.7 eV, and the standard errors leave that out.", "A stack has a gap if r²SCAN gives it over 0.3 eV at its one k-point. The others are averaged in, and the mean is unsound if they are the majority.", "By our own rule, a cell is partly crystallised if its cations' strongest Bragg peak is over half a perfect crystal's. Glassy ones have 0.15 to 0.4 of it, and some lie between.", "The hybrid's gaps of these glasses can miss those of real films by about 2 eV either way. Silica's is 9.9 eV against a measured 8.9 (Afanas'ev and Stesmans, 2000)."], "against_photoemission": "This very pair wasn't compared. In the check's Si₀.₆Hf₀.₄O₂ on Si, the insulator's conduction edge over the channel's valence edge is 0.28 eV above one group's measured value, and the barrier for holes is 1.22 eV above one group's measured value. In the check's SiO₂ on Si, the insulator's conduction edge over the channel's valence edge is 0.11 eV below the median of 3 series of measurements (whose values span 0.2 eV), and the barrier for holes is 1.13 eV above the median of 5 series of measurements (whose values span 0.5 eV). This design may miss by another amount.", "this_stack": {"electron_barrier_ev": null, "hole_barrier_ev": null, "r2scan_gap_at_one_k_point_ev": 0.127}, "mean_of_all_stacks": {"electron_barrier_ev": null, "hole_barrier_ev": null, "percent_with_a_gap": 40.0}, "partly_crystallised": false, "strongest_bragg_peak_of_the_cations": 0.227, "mean_atom_of_the_channel_faces": {"bonds_to_insulator_anions": 2.0, "bonds_to_insulator_cations": 0.0, "bonds_along_the_face": 0.0, "share_with_under_four_bonds": 0.0}, "largest_force_left_ev_angstrom": 0.058, "quench_ps": 13.8, "structure_from_learned_potential": {"lattice_angstrom": [[10.88, 0.0, 0.0], [0.0, 10.88, 0.0], [0.0, 0.0, 31.372]], "sites_fractional": [["Si", 0.9643, 0.9769, 0.4306], ["Si", 0.2545, 0.2839, 0.436], ["Si", 0.0241, 0.5529, 0.4408], ["Si", 0.2392, 0.7449, 0.4248], ["Si", 0.4424, 0.951, 0.4382], ["Si", 0.7506, 0.2379, 0.4392], ["Si", 0.4699, 0.4764, 0.4303], ["Si", 0.7545, 0.7763, 0.436], ["Si", 0.1128, 0.3893, 0.3935], ["Si", 0.3608, 0.1214, 0.3967], ["Si", 0.1133, 0.8775, 0.3875], ["Si", 0.367, 0.6156, 0.3856], ["Si", 0.6275, 0.37, 0.3938], ["Si", 0.8583, 0.1185, 0.3882], ["Si", 0.6067, 0.8729, 0.3926], ["Si", 0.8693, 0.6326, 0.3939], ["Si", 0.9948, 0.2499, 0.3494], ["Si", 0.2462, 0.0025, 0.3475], ["Si", 0.9933, 0.7466, 0.3462], ["Si", 0.2402, 0.4935, 0.3449], ["Si", 0.4982, 0.2428, 0.3505], ["Si", 0.7367, 0.9924, 0.3464], ["Si", 0.4968, 0.7448, 0.3464], ["Si", 0.7494, 0.4991, 0.3496], ["Si", 0.125, 0.125, 0.3034], ["Si", 0.375, 0.375, 0.3034], ["Si", 0.125, 0.625, 0.3034], ["Si", 0.375, 0.875, 0.3034], ["Si", 0.625, 0.125, 0.3034], ["Si", 0.875, 0.375, 0.3034], ["Si", 0.625, 0.625, 0.3034], ["Si", 0.875, 0.875, 0.3034], ["Si", 0.0, 0.0, 0.2601], ["Si", 0.25, 0.25, 0.2601], ["Si", 0.0, 0.5, 0.2601], ["Si", 0.25, 0.75, 0.2601], ["Si", 0.5, 0.0, 0.2601], ["Si", 0.75, 0.25, 0.2601], ["Si", 0.5, 0.5, 0.2601], ["Si", 0.75, 0.75, 0.2601], ["Si", 0.125, 0.375, 0.2167], ["Si", 0.375, 0.125, 0.2167], ["Si", 0.125, 0.875, 0.2167], ["Si", 0.375, 0.625, 0.2167], ["Si", 0.625, 0.375, 0.2167], ["Si", 0.875, 0.125, 0.2167], ["Si", 0.625, 0.875, 0.2167], ["Si", 0.875, 0.625, 0.2167], ["Si", 0.0, 0.25, 0.1734], ["Si", 0.25, 0.0, 0.1734], ["Si", 0.0, 0.75, 0.1734], ["Si", 0.25, 0.5, 0.1734], ["Si", 0.5, 0.25, 0.1734], ["Si", 0.75, 0.0, 0.1734], ["Si", 0.5, 0.75, 0.1734], ["Si", 0.75, 0.5, 0.1734], ["Si", 0.125, 0.125, 0.13], ["Si", 0.375, 0.375, 0.13], ["Si", 0.125, 0.625, 0.13], ["Si", 0.375, 0.875, 0.13], ["Si", 0.625, 0.125, 0.13], ["Si", 0.875, 0.375, 0.13], ["Si", 0.625, 0.625, 0.13], ["Si", 0.875, 0.875, 0.13], ["Si", 0.0039, 0.9954, 0.0855], ["Si", 0.2584, 0.2471, 0.086], ["Si", 0.9988, 0.4987, 0.0878], ["Si", 0.2614, 0.7423, 0.0862], ["Si", 0.5026, 0.999, 0.0849], ["Si", 0.7598, 0.2422, 0.0862], ["Si", 0.4969, 0.4975, 0.0874], ["Si", 0.7549, 0.7486, 0.0866], ["Si", 0.1262, 0.3739, 0.047], ["Si", 0.3911, 0.1341, 0.0391], ["Si", 0.1452, 0.8761, 0.045], ["Si", 0.377, 0.6112, 0.0388], ["Si", 0.6295, 0.3739, 0.049], ["Si", 0.8817, 0.1162, 0.039], ["Si", 0.6302, 0.869, 0.0427], ["Si", 0.8809, 0.624, 0.0431], ["Si", 0.0392, 0.2268, 0.0028], ["Si", 0.2515, 0.0194, 0.9989], ["Si", 0.0361, 0.7311, 0.006], ["Si", 0.2165, 0.5067, 0.9978], ["Si", 0.5464, 0.2445, 0.9964], ["Si", 0.7297, 0.0104, 0.9961], ["Si", 0.5335, 0.7157, 0.0012], ["Si", 0.7338, 0.5078, 0.0049], ["O", 0.533, 0.5778, 0.8871], ["Si", 0.9135, 0.1222, 0.7323], ["O", 0.6616, 0.027, 0.6455], ["O", 0.3289, 0.8899, 0.5828], ["O", 0.7433, 0.2762, 0.6178], ["O", 0.5093, 0.7554, 0.5426], ["Si", 0.8412, 0.7069, 0.6552], ["Ti", 0.3233, 0.2009, 0.5772], ["O", 0.9631, 0.4639, 0.806], ["O", 0.397, 0.5871, 0.8202], ["O", 0.3417, 0.0605, 0.7208], ["O", 0.9365, 0.7755, 0.6237], ["O", 0.9454, 0.6711, 0.548], ["O", 0.4752, 0.5208, 0.544], ["Si", 0.0511, 0.5488, 0.8357], ["O", 0.7963, 0.7863, 0.7785], ["Si", 0.4764, 0.8578, 0.5769], ["O", 0.5472, 0.9687, 0.8998], ["O", 0.7747, 0.4061, 0.97], ["O", 0.0556, 0.2015, 0.863], ["O", 0.7337, 0.1219, 0.5458], ["Si", 0.2962, 0.6201, 0.7846], ["Ti", 0.7499, 0.0118, 0.585], ["O", 0.4576, 0.1985, 0.5444], ["O", 0.2622, 0.3216, 0.8765], ["O", 0.0564, 0.2351, 0.6296], ["O", 0.8953, 0.4146, 0.6462], ["O", 0.7063, 0.5827, 0.745], ["O", 0.3527, 0.153, 0.6303], ["O", 0.7974, 0.1824, 0.7073], ["O", 0.5706, 0.9753, 0.5667], ["O", 0.7032, 0.604, 0.8259], ["O", 0.974, 0.669, 0.8493], ["O", 0.5606, 0.7504, 0.7833], ["Si", 0.1811, 0.2476, 0.8405], ["O", 0.8901, 0.0809, 0.6188], ["Si", 0.4057, 0.6313, 0.8697], ["O", 0.5373, 0.2027, 0.6901], ["O", 0.2996, 0.3755, 0.6776], ["O", 0.8556, 0.0092, 0.7579], ["Ti", 0.5944, 0.63, 0.5139], ["O", 0.1393, 0.6515, 0.4501], ["Si", 0.4399, 0.4866, 0.5902], ["O", 0.6309, 0.1216, 0.9911], ["O", 0.1705, 0.2556, 0.4785], ["O", 0.0139, 0.0474, 0.4732], ["O", 0.3585, 0.5714, 0.6242], ["O", 0.3685, 0.3765, 0.4489], ["Si", 0.2611, 0.463, 0.6363], ["O", 0.8648, 0.8749, 0.447], ["O", 0.0878, 0.8628, 0.5632], ["O", 0.7481, 0.8023, 0.6781], ["O", 0.1072, 0.4027, 0.728], ["O", 0.7514, 0.9646, 0.8357], ["Ti", 0.6869, 0.1868, 0.666], ["O", 0.3005, 0.9683, 0.9528], ["O", 0.5235, 0.8148, 0.6246], ["Si", 0.2192, 0.4441, 0.9025], ["Si", 0.0241, 0.0922, 0.6434], ["Si", 0.2595, 0.3943, 0.7291], ["O", 0.3383, 0.842, 0.448], ["O", 0.5156, 0.1976, 0.7948], ["Si", 0.0023, 0.8975, 0.9256], ["O", 0.5526, 0.3122, 0.95], ["O", 0.6461, 0.1804, 0.4707], ["Ti", 0.012, 0.2036, 0.4927], ["Ti", 0.698, 0.3557, 0.9193], ["O", 0.5033, 0.8666, 0.7148], ["Si", 0.8409, 0.9172, 0.7977], ["Si", 0.4535, 0.8329, 0.7625], ["Ti", 0.7108, 0.4474, 0.6365], ["O", 0.9704, 0.2192, 0.766], ["O", 0.327, 0.7522, 0.7634], ["Si", 0.9986, 0.8115, 0.8565], ["O", 0.3269, 0.2717, 0.7442], ["Ti", 0.7082, 0.9147, 0.8926], ["O", 0.9825, 0.8937, 0.8146], ["Si", 0.7446, 0.4412, 0.7383], ["Ti", 0.6019, 0.8769, 0.6691], ["Ti", 0.9626, 0.1921, 0.9112], ["Ti", 0.4177, 0.884, 0.9197], ["Si", 0.9541, 0.7998, 0.5728], ["O", 0.6902, 0.3563, 0.7769], ["O", 0.478, 0.7816, 0.9589], ["O", 0.9274, 0.6344, 0.6893], ["O", 0.7515, 0.6083, 0.631], ["O", 0.7562, 0.9577, 0.9486], ["O", 0.1464, 0.3369, 0.8006], ["O", 0.3111, 0.5218, 0.7459], ["O", 0.4913, 0.9941, 0.4847], ["O", 0.1624, 0.6065, 0.8065], ["O", 0.9176, 0.4291, 0.5648], ["O", 0.8932, 0.8614, 0.891], ["Si", 0.8868, 0.5415, 0.5317], ["O", 0.1259, 0.5077, 0.6454], ["O", 0.1074, 0.8492, 0.8906], ["O", 0.1305, 0.996, 0.6289], ["O", 0.8379, 0.8888, 0.5611], ["O", 0.7542, 0.5059, 0.8984], ["O", 0.0106, 0.0823, 0.6952], ["O", 0.5543, 0.433, 0.6169], ["O", 0.6917, 0.737, 0.4802], ["O", 0.008, 0.2847, 0.9557], ["O", 0.531, 0.5615, 0.4662], ["O", 0.7381, 0.5482, 0.5306], ["Ti", 0.3744, 0.1884, 0.6883], ["O", 0.9974, 0.0413, 0.9335], ["O", 0.0883, 0.4792, 0.8797], ["Si", 0.0156, 0.3619, 0.7716], ["O", 0.8774, 0.2733, 0.466], ["Ti", 0.9205, 0.2842, 0.5956], ["O", 0.9858, 0.8124, 0.9662], ["O", 0.9802, 0.2053, 0.5483], ["O", 0.226, 0.4253, 0.9538], ["O", 0.312, 0.3812, 0.5932], ["O", 0.1258, 0.6231, 0.9867], ["Si", 0.6918, 0.6831, 0.7832], ["Si", 0.6075, 0.2948, 0.8128], ["Si", 0.1922, 0.9537, 0.5831], ["O", 0.2622, 0.1359, 0.8206], ["O", 0.3009, 0.5644, 0.8964], ["O", 0.6838, 0.4031, 0.6923], ["O", 0.6365, 0.6129, 0.9866], ["O", 0.8018, 0.2275, 0.9061], ["O", 0.2163, 0.0846, 0.558], ["O", 0.6861, 0.7528, 0.8913], ["O", 0.4309, 0.9567, 0.7898], ["Si", 0.6744, 0.6106, 0.8764], ["O", 0.9593, 0.5161, 0.4863], ["O", 0.1491, 0.1278, 0.9935], ["Ti", 0.9924, 0.484, 0.683], ["Ti", 0.5755, 0.1037, 0.5178], ["Ti", 0.3742, 0.1094, 0.7791], ["O", 0.618, 0.3265, 0.8602], ["O", 0.3851, 0.7774, 0.8756], ["O", 0.8932, 0.4188, 0.7342]]}, "structure_after_r2scan": {"lattice_angstrom": [[10.88, 0.0, 0.0], [0.0, 10.88, 0.0], [0.0, 0.0, 31.372]], "sites_fractional": [["Si", 0.9691, 0.9797, 0.4291], ["Si", 0.2593, 0.2875, 0.4351], ["Si", 0.031, 0.5549, 0.4387], ["Si", 0.2433, 0.7471, 0.4242], ["Si", 0.4443, 0.9535, 0.4368], ["Si", 0.7562, 0.2409, 0.437], ["Si", 0.4746, 0.4777, 0.4289], ["Si", 0.7602, 0.7809, 0.4347], ["Si", 0.1172, 0.3916, 0.3929], ["Si", 0.3622, 0.1233, 0.3965], ["Si", 0.1169, 0.8789, 0.3871], ["Si", 0.3706, 0.6178, 0.3853], ["Si", 0.6308, 0.3717, 0.3929], ["Si", 0.8624, 0.1198, 0.3872], ["Si", 0.609, 0.875, 0.3925], ["Si", 0.8728, 0.6344, 0.3939], ["Si", 0.9978, 0.2524, 0.3488], ["Si", 0.2482, 0.0039, 0.347], ["Si", 0.9955, 0.7485, 0.3459], ["Si", 0.2435, 0.4963, 0.3445], ["Si", 0.4999, 0.2437, 0.3502], ["Si", 0.7383, 0.9936, 0.346], ["Si", 0.4991, 0.7468, 0.346], ["Si", 0.7521, 0.5011, 0.349], ["Si", 0.125, 0.125, 0.3034], ["Si", 0.375, 0.375, 0.3034], ["Si", 0.125, 0.625, 0.3034], ["Si", 0.375, 0.875, 0.3034], ["Si", 0.625, 0.125, 0.3034], ["Si", 0.875, 0.375, 0.3034], ["Si", 0.625, 0.625, 0.3034], ["Si", 0.875, 0.875, 0.3034], ["Si", 0.0, 0.0, 0.2601], ["Si", 0.25, 0.25, 0.2601], ["Si", 0.0, 0.5, 0.2601], ["Si", 0.25, 0.75, 0.2601], ["Si", 0.5, 0.0, 0.2601], ["Si", 0.75, 0.25, 0.2601], ["Si", 0.5, 0.5, 0.2601], ["Si", 0.75, 0.75, 0.2601], ["Si", 0.125, 0.375, 0.2167], ["Si", 0.375, 0.125, 0.2167], ["Si", 0.125, 0.875, 0.2167], ["Si", 0.375, 0.625, 0.2167], ["Si", 0.625, 0.375, 0.2167], ["Si", 0.875, 0.125, 0.2167], ["Si", 0.625, 0.875, 0.2167], ["Si", 0.875, 0.625, 0.2167], ["Si", 0.0, 0.25, 0.1734], ["Si", 0.25, 0.0, 0.1734], ["Si", 0.0, 0.75, 0.1734], ["Si", 0.25, 0.5, 0.1734], ["Si", 0.5, 0.25, 0.1734], ["Si", 0.75, 0.0, 0.1734], ["Si", 0.5, 0.75, 0.1734], ["Si", 0.75, 0.5, 0.1734], ["Si", 0.125, 0.125, 0.13], ["Si", 0.375, 0.375, 0.13], ["Si", 0.125, 0.625, 0.13], ["Si", 0.375, 0.875, 0.13], ["Si", 0.625, 0.125, 0.13], ["Si", 0.875, 0.375, 0.13], ["Si", 0.625, 0.625, 0.13], ["Si", 0.875, 0.875, 0.13], ["Si", 0.0035, 0.9965, 0.0859], ["Si", 0.2575, 0.2486, 0.0859], ["Si", 0.9988, 0.4995, 0.0875], ["Si", 0.2607, 0.7427, 0.0864], ["Si", 0.502, 0.0006, 0.0849], ["Si", 0.7586, 0.2434, 0.0865], ["Si", 0.4969, 0.4976, 0.0871], ["Si", 0.7543, 0.7492, 0.0868], ["Si", 0.1265, 0.3757, 0.0459], ["Si", 0.3914, 0.1377, 0.0389], ["Si", 0.1451, 0.878, 0.0458], ["Si", 0.3765, 0.6132, 0.0386], ["Si", 0.631, 0.3758, 0.0485], ["Si", 0.8813, 0.1184, 0.0393], ["Si", 0.6301, 0.8711, 0.0428], ["Si", 0.8816, 0.6274, 0.0428], ["Si", 0.038, 0.2271, 0.0027], ["Si", 0.2499, 0.0218, 0.0005], ["Si", 0.0361, 0.7363, 0.0064], ["Si", 0.2156, 0.5123, 0.9975], ["Si", 0.5485, 0.2468, 0.9961], ["Si", 0.7306, 0.0137, 0.9973], ["Si", 0.5336, 0.7178, 0.0018], ["Si", 0.7352, 0.5118, 0.0051], ["O", 0.5223, 0.5894, 0.8868], ["Si", 0.9201, 0.1276, 0.7306], ["O", 0.6669, 0.0233, 0.642], ["O", 0.3394, 0.8968, 0.5818], ["O", 0.7546, 0.281, 0.6153], ["O", 0.5117, 0.7555, 0.5398], ["Si", 0.8518, 0.7121, 0.652], ["Ti", 0.3325, 0.207, 0.5757], ["O", 0.9674, 0.463, 0.804], ["O", 0.3874, 0.6078, 0.8206], ["O", 0.3623, 0.0773, 0.7187], ["O", 0.9457, 0.784, 0.621], ["O", 0.9587, 0.6729, 0.5463], ["O", 0.4898, 0.5197, 0.5423], ["Si", 0.0489, 0.5559, 0.8328], ["O", 0.7829, 0.8084, 0.7813], ["Si", 0.4849, 0.8591, 0.574], ["O", 0.5483, 0.9854, 0.9037], ["O", 0.7794, 0.4125, 0.9693], ["O", 0.0708, 0.2156, 0.8617], ["O", 0.7425, 0.122, 0.5436], ["Si", 0.2927, 0.6346, 0.7829], ["Ti", 0.7589, 0.0093, 0.5814], ["O", 0.4675, 0.2025, 0.5444], ["O", 0.2724, 0.3464, 0.8733], ["O", 0.0604, 0.2346, 0.6296], ["O", 0.9053, 0.421, 0.6443], ["O", 0.7301, 0.5967, 0.7466], ["O", 0.3606, 0.1619, 0.6294], ["O", 0.8089, 0.1909, 0.7038], ["O", 0.5807, 0.9747, 0.564], ["O", 0.6943, 0.6164, 0.8265], ["O", 0.966, 0.6738, 0.8445], ["O", 0.554, 0.7451, 0.7764], ["Si", 0.1948, 0.2635, 0.8388], ["O", 0.8927, 0.0792, 0.6189], ["Si", 0.398, 0.6513, 0.87], ["O", 0.5564, 0.2179, 0.6838], ["O", 0.3141, 0.3884, 0.6766], ["O", 0.8538, 0.0258, 0.7594], ["Ti", 0.6045, 0.6323, 0.5112], ["O", 0.1444, 0.654, 0.4498], ["Si", 0.4532, 0.4897, 0.5885], ["O", 0.6311, 0.1232, 0.9898], ["O", 0.1755, 0.2594, 0.4781], ["O", 0.0215, 0.0521, 0.4715], ["O", 0.3729, 0.5782, 0.6218], ["O", 0.3736, 0.3794, 0.4489], ["Si", 0.2743, 0.4721, 0.6345], ["O", 0.8691, 0.8801, 0.4468], ["O", 0.0996, 0.8672, 0.5606], ["O", 0.7564, 0.8043, 0.6758], ["O", 0.1198, 0.4082, 0.7251], ["O", 0.7526, 0.9871, 0.8386], ["Ti", 0.7035, 0.1816, 0.6606], ["O", 0.2988, 0.9707, 0.9541], ["O", 0.5341, 0.8129, 0.6214], ["Si", 0.2192, 0.4619, 0.9012], ["Si", 0.0285, 0.0913, 0.6424], ["Si", 0.2721, 0.4043, 0.7283], ["O", 0.3417, 0.844, 0.448], ["O", 0.5378, 0.2011, 0.7908], ["Si", 0.9986, 0.8995, 0.9247], ["O", 0.5578, 0.3155, 0.9494], ["O", 0.6513, 0.1852, 0.4695], ["Ti", 0.0171, 0.2074, 0.4907], ["Ti", 0.7016, 0.3639, 0.9194], ["O", 0.5023, 0.8722, 0.7104], ["Si", 0.8366, 0.9361, 0.7999], ["Si", 0.4527, 0.8391, 0.7583], ["Ti", 0.7221, 0.4541, 0.635], ["O", 0.9845, 0.225, 0.7623], ["O", 0.321, 0.7664, 0.7606], ["Si", 0.9919, 0.8141, 0.8559], ["O", 0.3456, 0.285, 0.743], ["Ti", 0.705, 0.9279, 0.8944], ["O", 0.9771, 0.904, 0.8156], ["Si", 0.7601, 0.4552, 0.7373], ["Ti", 0.6084, 0.8755, 0.6664], ["Ti", 0.9695, 0.2, 0.9087], ["Ti", 0.4199, 0.894, 0.9219], ["Si", 0.9663, 0.8032, 0.5697], ["O", 0.7047, 0.3673, 0.7748], ["O", 0.4792, 0.7843, 0.9588], ["O", 0.9395, 0.6406, 0.686], ["O", 0.7644, 0.6142, 0.6267], ["O", 0.762, 0.9624, 0.9495], ["O", 0.1586, 0.3471, 0.7972], ["O", 0.3177, 0.5339, 0.7454], ["O", 0.494, 0.9983, 0.4837], ["O", 0.156, 0.6164, 0.8022], ["O", 0.9304, 0.4333, 0.5633], ["O", 0.8876, 0.8578, 0.8914], ["Si", 0.8982, 0.5442, 0.5296], ["O", 0.138, 0.5137, 0.6428], ["O", 0.102, 0.8466, 0.8896], ["O", 0.1367, 0.9979, 0.6271], ["O", 0.851, 0.8916, 0.5565], ["O", 0.7449, 0.5208, 0.8998], ["O", 0.0147, 0.0763, 0.6943], ["O", 0.5644, 0.4349, 0.6165], ["O", 0.6986, 0.7423, 0.4794], ["O", 0.0097, 0.2857, 0.9551], ["O", 0.5404, 0.5625, 0.4643], ["O", 0.7499, 0.5511, 0.5286], ["Ti", 0.393, 0.2039, 0.6857], ["O", 0.9981, 0.0451, 0.9282], ["O", 0.0875, 0.4903, 0.8773], ["Si", 0.0267, 0.3679, 0.7684], ["O", 0.8816, 0.2767, 0.4649], ["Ti", 0.9307, 0.2876, 0.593], ["O", 0.9867, 0.8202, 0.9667], ["O", 0.9866, 0.2044, 0.5475], ["O", 0.2263, 0.4358, 0.952], ["O", 0.3229, 0.3872, 0.5921], ["O", 0.1247, 0.6286, 0.9862], ["Si", 0.6909, 0.6938, 0.7834], ["Si", 0.6231, 0.303, 0.8105], ["Si", 0.2018, 0.9591, 0.5814], ["O", 0.2818, 0.1545, 0.8194], ["O", 0.289, 0.5905, 0.8966], ["O", 0.6968, 0.4276, 0.6913], ["O", 0.6362, 0.6151, 0.9865], ["O", 0.8101, 0.2401, 0.9035], ["O", 0.2253, 0.0904, 0.557], ["O", 0.674, 0.7669, 0.8903], ["O", 0.4399, 0.9633, 0.7864], ["Si", 0.6641, 0.623, 0.8771], ["O", 0.9697, 0.5158, 0.4848], ["O", 0.1442, 0.1253, 0.9923], ["Ti", 0.0042, 0.4901, 0.6801], ["Ti", 0.5822, 0.1062, 0.5153], ["Ti", 0.3915, 0.1208, 0.7775], ["O", 0.6261, 0.3371, 0.8577], ["O", 0.3856, 0.7981, 0.8751], ["O", 0.9073, 0.4261, 0.7315]]}, "definitions": "The barrier for holes is the channel's valence edge less the insulator's, and that for electrons is the insulator's conduction edge less the channel's. By our own rule, the glass's valence edge passes over one filled level for every 20 anions, which in oxides usually puts it 0.2 to 0.7 eV under the highest, and with nitrogen can put it further. Its conduction edge passes over up to as many empty levels that are spread over fewer than ten atoms.", "notes_on_the_results": {"why_null": "Most of this design's stacks have no gap, so charge can cross their interfaces and pin the line-up. The mean barriers are left null, as are those of each stack with no gap."}, "run_times": ["r²SCAN and HSE06 on the channel's crystal in our DFT code (8 atoms): 26 s on 16 vCPUs (Intel Xeon).", "melt, quench and vibrations of the glass with PET-MAD, 6 runs (111 atoms): 844 to 1,694 s each on 4 vCPUs (AMD EPYC, Intel Xeon).", "r²SCAN relaxation of the glass in our DFT code, 6 runs (111 atoms): 128 to 650 s each on 16 vCPUs (AMD EPYC).", "levels of the glass in our DFT code, once with HSE06 and twice with dielectric-dependent PBE0, 6 runs (111 atoms): 292 to 588 s each on 16 vCPUs (AMD EPYC, Intel Xeon).", "melt and quench of the insulator on the channel with PET-MAD, 10 runs (224 atoms): 912 to 1,207 s each on 16 vCPUs (AMD EPYC, Intel Xeon).", "r²SCAN relaxation of the stack in our DFT code, 10 runs (224 atoms): 100 to 303 s each on 16 vCPUs (AMD EPYC, Intel Xeon)."]}